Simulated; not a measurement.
{"formula": "Ce2Ir3Be", "space_group": "R-3m", "property": "orbital make-up of the electronic states", "method": {"name": "r²SCAN, with Löwdin's projections of the states", "program": "our DFT code", "known_error": "In our tests on 61 crystals, our DFT code and VASP agreed within 0.05 eV on a centre and 1 point on a share nine times in ten, but another choice of orbitals often changes a share by 10 to 60% of itself, and typically moves a centre by 0.1 eV, or by 0.3 for an early metal's d and 0.7 for a metal's p."}, "notes": ["Our DFT code projects the states on free atoms' orbitals, made orthogonal by Löwdin's method, and our own script averages over energy, so counts and shares are approximate.", "A shell's centre is the mean energy of the middle 80% of its filled states, over all its element's atoms, and its marks are the means around their 10% and 90% points. Its count includes its share of the bonds, so a formally empty shell has one too.", "Energies are from the Fermi level, and states are counted down to −12 eV, or −17 for Ce 5d. A shell may have gaps between its marks, so its centre is a mean and needn't be a level. Weight in a distant band can pull a mark far out, and the centre too.", "Densities of states are of both spins, and are converged to about 5%, except beside narrow peaks and in dips. Those at the Fermi level are averaged over about 0.1 eV, so beside a steep edge they take in its tail.", "The rest of the states lies in shells that aren't named, such as most elements' outer s, or in no orbital, as between the atoms. Most metals' empty p shells aren't projected on, so their neighbours' counts and shares take in part of that weight.", "The d shell of Ce is wide enough to take in part of the neighbours' states, so its weight in the filled states and at the Fermi level can be too high.", "These states are calculated without spin–orbit coupling, which would split Ce 4f and Ir 5d.", "The remaining notes are on the crystal's structure and ground state.", "r²SCAN leaves the 4f electron of trivalent Ce at the Fermi level, which can make an insulator a metal. A partly filled 4f shell has several states in r²SCAN, and a calculation can end in one that is up to 0.1 eV per atom above the lowest."], "caution": "The crystal's structure or ground state is in some doubt; see the notes after the results.", "structure": {"cell": {"a": 5.568, "c": 11.42}, "sites": [["Ce", "6c", 0, 0, 0.3737], ["Ir", "9d", 0.5, 0, 0.5], ["Be", "3a", 0, 0, 0]], "relaxed_in": "r²SCAN", "starting_structure": "a calculated one from the Alexandria database"}, "values": {"filled_shells": {"Ce 5d": {"electrons_per_atom": 2.5, "centre_eV": -3.12, "lower_mark_eV": -5.5, "upper_mark_eV": -0.5}, "Ce 4f": {"electrons_per_atom": 1.1, "centre_eV": -1.11, "lower_mark_eV": -3.4, "upper_mark_eV": -0.1}, "Ir 5d": {"electrons_per_atom": 7.8, "centre_eV": -2.96, "lower_mark_eV": -4.9, "upper_mark_eV": -1.2}}, "states_at_the_fermi_level_per_eV_per_atom": 0.84, "mean_states_per_eV_per_atom_in_ranges_from_the_fermi_level": {"−1.5 to 0 eV": 0.79, "−0.3 to 0 eV": 0.82, "0 to 0.3 eV": 0.86, "0 to 1.5 eV": 3.07}, "shares_at_the_fermi_level_percent": {"Ce 4f": 61, "Ce 5d": 14, "Ir 5d": 11, "the rest": 14}, "states_at_the_fermi_level_per_eV_per_atom_of_its_element": {"Ce 5d": 0.34, "Ce 4f": 1.54, "Ir 5d": 0.18}}, "ground_state": {"method": "r²SCAN", "program": "our DFT code", "energy_above_hull_meV_per_atom": 5, "magnetic_order": "ferromagnetic"}, "notes_on_the_results": {"notes": ["Within 1.5 eV of the Fermi level the density of states, per eV and atom and averaged over about 0.1 eV, is highest (5.34) at +0.85 eV. It stays above half of that from +0.43 to +1.33 eV. Within 1.5 eV of the Fermi level it is lowest (0.46) at −0.70 eV.", "The remaining notes are on the crystal's structure and ground state.", "DFT often gives a metal weak moments that the real one lacks, so this one's may not be real."]}, "run_times": {"this_property": ["Our DFT code, r²SCAN single point with density of states (6 atoms, 8×8×8 k-mesh, 15×15×15 k-mesh for the density of states, spin-polarised): 84 s on 16 vCPUs (Intel Xeon)."]}}